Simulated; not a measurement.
{"formula": "Pd9Ag2Sb", "space_group": "P4/mmm", "property": "electric field gradients and quadrupole couplings", "method": {"name": "r²SCAN", "program": "our DFT code", "known_error": "In our tests on 74 crystals, 83 quadrupole couplings of various elements lay typically 10% from the measured ones, and within 25% four times in five, though small ones can be far off."}, "notes": ["The gradients are for atoms at rest. Vzz is the tensor's principal value of largest size. A coupling is the size of eQVzz/h, for the isotope's tabulated quadrupole moment Q (Stone, IAEA, INDC(NDS)-0833, 2021). A site's number counts its element's sites in the structure's order.", "Spin–orbit coupling is left out, which can move the gradients at and beside Sb. In our tests it moved some heavy elements' by next to nothing, and Bi's in Bi₂Se₃ by over half."], "caution": "Some of these results are doubtful; see the notes after them.", "structure": {"cell": {"a": 4.041, "c": 11.531}, "sites": [["Pd", "1a", 0, 0, 0], ["Pd", "2e", 0, 0.5, 0.5], ["Pd", "2g", 0, 0, 0.3336], ["Pd", "4i", 0, 0.5, 0.1657], ["Ag", "2h", 0.5, 0.5, 0.3352], ["Sb", "1c", 0.5, 0.5, 0]], "relaxed_in": "r²SCAN", "starting_structure": "a calculated one from the Alexandria database"}, "values": {"sites": {"Pd1": {"Vzz_1e21_V_per_m2": -6.3, "asymmetry": 0.0, "isotope": "105Pd", "quadrupole_coupling_size_MHz": 100, "highest_NQR_line_MHz": 30.1}, "Pd2": {"Vzz_1e21_V_per_m2": -1.79, "asymmetry": 0.97, "isotope": "105Pd", "quadrupole_coupling_size_MHz": 28.5, "highest_NQR_line_MHz": 7.58}, "Pd3": {"Vzz_1e21_V_per_m2": 2.53, "asymmetry": 0.0, "isotope": "105Pd", "quadrupole_coupling_size_MHz": 40.4, "highest_NQR_line_MHz": 12.1}, "Pd4": {"Vzz_1e21_V_per_m2": -4.71, "asymmetry": 0.41, "isotope": "105Pd", "quadrupole_coupling_size_MHz": 75.2, "highest_NQR_line_MHz": 21.9}, "Ag": {"Vzz_1e21_V_per_m2": 0.83, "asymmetry": 0.0}, "Sb": {"Vzz_1e21_V_per_m2": -3.97, "asymmetry": 0.0, "Vzz_axis": "along c", "isotope": "121Sb", "quadrupole_coupling_size_MHz": 52.1, "highest_NQR_line_MHz": 15.6}}}, "ground_state": {"method": "r²SCAN", "program": "our DFT code", "energy_above_hull_meV_per_atom": 29, "magnetic_order": "none"}, "notes_on_the_results": {"notes": ["By Löwdin's projections, Sb's p orbital along the axis of Vzz holds 1.05 electrons, and the two across it 1.02 each on average. These counts move charge from anions to cations, so they compare only between sites with like neighbours, and to about 0.03 electron. In our tests an imbalance of under 0.2 electron followed the gradient poorly.", "The gradient at Pd1, Pd2, Pd3 and Pd4 is what is left of large parts that cancel. In our repeats of gradients over 0.3 × 10²¹ V/m² that passed our other checks, our DFT code's and VASP's sizes differed by over a quarter at 3 of 36 sites of Pd and 12 of 55 of Pt.", "At Pd1, Pd2, Pd3, Pd4 and Ag, a coarser mesh of k-points may change the gradient by up to a quarter, or by 0.04 × 10²¹ V/m² where it is small.", "Where the asymmetry is near 1, Vzz's sign and axis say little."]}, "run_times": {"this_property": ["Our DFT code, r²SCAN single point with electric field gradients (12 atoms, 968 k-points): 15 s on 16 vCPUs (Intel Xeon).", "Our DFT code, r²SCAN single point with electric field gradients (12 atoms, 432 k-points): 55 s on 4 vCPUs (Intel Xeon).", "Our DFT code, r²SCAN single point (12 atoms, 432 k-points): 86 s on 4 vCPUs (Intel Xeon).", "Together these used 13 vCPU-minutes."]}}